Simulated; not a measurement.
{"title": "Ag dissolved in Rh", "series": ["Ag in elemental metals, on the host's site", "Guests in Rh, on the host's site"], "method": "Plane-wave PAW DFT in our DFT code, in a neutral periodic cell of the ideal crystal, of fixed size, at 0 K, with no zero-point energy or spin–orbit coupling. The learned potential PET-OMat-S 1.0 proposed starting structures, and gives none of the values. r²SCAN relaxed them with quicker settings: a 2×2×2 k-mesh, a smearing of 0.2 eV, coarser grids, larger cores for a host's late metals, and plane waves that fade out around 390 eV. r²SCAN's energies are single points at those structures, on a 6×6×6 mesh (interpolated from a coarser one) with that cutoff at 450 eV and a search for lower electronic and magnetic states, and are extrapolated from a smearing of 0.1 eV to none. PBEsol, RPBE and optB86b-vdW gave single points on the coarse mesh, with spin only where r²SCAN has moments and with those structures stretched to each one's own lattice, and take r²SCAN's correction for the mesh.", "definitions": "A solution energy is that of putting one guest atom in the crystal, and is positive where that costs energy. The guest comes from face-centred cubic Ag. A removed host atom joins the host. A relaxation volume is by how much the defect would swell a free crystal, from the cell's pressure. The strain energy is roughly what that swelling would take off the solution energy, and hasn't been taken off. A route's highest saddle includes the making of any vacancy, and so is its activation energy in equilibrium, along its easiest direction. Routes and sites that aren't listed aren't compared, and may be lower.", "known_errors": "These solution energies haven't been checked against measurements. In metals, solutes' activation energies by vacancies were on average 6% off the measured ones, and their differences 74%. That misses our mark for the differences. In tests, a final mesh 1.6 times as dense moved 9 solution energies by 0.03 eV on average (0.9% of their size, and 0.06 eV at most). Cells of twice the size moved 15 solution energies by 0.05 eV on average (1.4% of their size, and 0.19 eV at most). VASP in our DFT code's place moved 9 solution energies by 0.01 eV on average (0.3% of their size, and 0.03 eV at most).", "host": {"name": "Rh", "structure": "face-centred cubic", "space_group": "Fm-3m (225)", "r²SCAN lattice constants, Å": [3.801, 3.801, 3.801], "r²SCAN bulk modulus, GPa": 280, "supercell": "108 sites, at least 11.4 Å from their images"}, "sites": {"on the Rh site": {"solution energy, eV": {"r²SCAN": 1.12, "PBEsol": 1.1, "RPBE": 1.07, "optB86b-vdW": 1.06}, "agreement": "r²SCAN, PBEsol, RPBE and optB86b-vdW put it from 1.06 to 1.12 eV, a spread of 5% of r²SCAN's value.", "in r²SCAN": {"guest's nearest atoms' distances, Å": {"Rh": [2.73, 2.73, 2.73, 2.73, 2.73, 2.73, 2.73, 2.73, 2.73, 2.73, 2.73, 2.73]}, "guest's Bader charge, e": 0.06, "guest's Bader volume, Å³": 13.7, "guest's moment, μB": 0.0, "relaxation volume, Å³": 3.2, "those distances in the perfect crystal, Å": {"Rh": [2.69, 2.69, 2.69, 2.69, 2.69, 2.69, 2.69, 2.69, 2.69, 2.69, 2.69, 2.69]}, "guest's distance from the site, Å": 0.0, "largest move of a host atom, Å": 0.04, "strain energy of the fixed cell, eV": 0.01, "atoms around the guest (x y z from it, Å)": "Rh 1.93 1.93 0.00; Rh 1.93 0.00 1.93; Rh 0.00 1.93 1.93; Rh 1.93 0.00 -1.93; Rh 0.00 1.93 -1.93; Rh 1.93 -1.93 0.00; Rh -1.93 1.93 0.00; Rh 0.00 -1.93 1.93; Rh -1.93 0.00 1.93; Rh -1.93 0.00 -1.93; Rh 0.00 -1.93 -1.93; Rh -1.93 -1.93 0.00"}}}, "compared": {"each route's highest saddle over the guest on its lowest site, eV": {"by vacancies": {"r²SCAN": 3.48, "PBEsol": 3.98, "RPBE": 3.25, "optB86b-vdW": 3.7}}}, "run_times": ["r²SCAN relaxation of the perfect supercell, in our DFT code (108 atoms): 53 s on 16 vCPUs (AMD EPYC).", "r²SCAN single points at the full cutoff, on the fine mesh with a search for lower electronic states, and on the coarse mesh, in our DFT code, 2 runs (108 atoms): 690 to 1,616 s each on 16 vCPUs (AMD EPYC, Intel Xeon).", "single points in PBEsol, RPBE, optB86b-vdW, in our DFT code, 2 runs (108 atoms): 174 to 286 s each on 8 vCPUs (AMD EPYC).", "relaxations of a reference crystal or molecule in each functional, in our DFT code, 4 runs (1 to 4 atoms): 5 to 12 s each on 8 vCPUs (AMD EPYC).", "a search for single sites' forms with the learned potential PET-OMat-S 1.0, which only proposes structures (108 atoms): 29 s on 4 vCPUs (Intel Xeon).", "r²SCAN relaxations of one site, in our DFT code (108 atoms): 89 s on 8 vCPUs (AMD EPYC)."]}